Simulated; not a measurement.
{"formula": "C17H16N4S", "space_group": "P-1", "property": "relaxed structure and formation energy", "method": {"name": "r²SCAN+rVV10", "program": "dft", "known_error": "On molecular and organic crystals with hydrogen in our tests, none with a Hubbard U, it put 14 formation energies 0.1 eV per atom below their measured enthalpies, and made volumes 5% too small, on average. Its competing phases and elements may have used any of our builds. Put on one zero, their energies agreed within 0.13 meV per atom in nine of ten, but about one magnetic run in fifty ended in another state."}, "notes": ["The hull is built from a list of measured and predicted phases of these elements, in the same method. Most of those were relaxed by a learned potential and then loosely by DFT, which in a few left the potential's cell as it was.", "The formation energy leaves out zero-point energy, which matters with so much hydrogen, and in our tests those of compounds rich in N–H bonds lay 0.06 to 0.19 eV per atom below their measured enthalpies.", "The cohesive energy is relative to free atoms, and not to free molecules.", "An organic compound can lie far above the hull and still keep, since its bonds change only over high barriers.", "The groups are judged by their atoms' distances, and leave out bonds to metals.", "A label such as C1 counts that element's sites, in the structure's order.", "The formation energy is relative to graphite, H₂ molecules, N₂ molecules and orthorhombic S₈.", "Our list of phases has no other structure of this formula, so none was compared."], "caution": "Some of these results are doubtful; see the notes after them.", "structure": {"cell": {"a": 8.428, "b": 8.834, "c": 11.233, "alpha": 77.63, "beta": 68.36, "gamma": 70.75}, "sites": [["C", "2i", 0.0017, 0.2949, 0.3682], ["C", "2i", 0.031, 0.8113, 0.4066], ["C", "2i", 0.0911, 0.7853, 0.5141], ["C", "2i", 0.1164, 0.8882, 0.2883], ["C", "2i", 0.1401, 0.3578, 0.3673], ["C", "2i", 0.157, 0.6947, 0.8809], ["C", "2i", 0.1944, 0.3213, 0.4777], ["C", "2i", 0.2252, 0.4554, 0.2622], ["C", "2i", 0.2286, 0.2841, 0.8795], ["C", "2i", 0.2422, 0.8364, 0.4952], ["C", "2i", 0.263, 0.935, 0.2736], ["C", "2i", 0.2667, 0.7542, 0.9271], ["C", "2i", 0.3268, 0.9076, 0.3778], ["C", "2i", 0.3357, 0.3715, 0.4786], ["C", "2i", 0.3616, 0.5062, 0.2645], ["C", "2i", 0.3555, 0.8764, 0.8332], ["C", "2i", 0.4195, 0.461, 0.3726], ["H", "2i", 0.0548, 0.3659, 0.1776], ["H", "2i", 0.0638, 0.9086, 0.2098], ["H", "2i", 0.085, 0.6114, 0.9478], ["H", "2i", 0.1342, 0.2372, 0.6689], ["H", "2i", 0.1795, 0.804, 1.0183], ["H", "2i", 0.1812, 0.4961, 0.1787], ["H", "2i", 0.2579, 0.9796, 0.8042], ["H", "2i", 0.2905, 0.8181, 0.5751], ["H", "2i", 0.3286, 0.9926, 0.1815], ["H", "2i", 0.3649, 0.6488, 0.955], ["H", "2i", 0.3746, 0.338, 0.5645], ["H", "2i", 0.4244, 0.582, 0.1835], ["H", "2i", 0.4434, 0.9436, 0.3656], ["H", "2i", 0.4233, 0.9212, 0.8783], ["H", "2i", 0.4519, 0.8226, 0.7468], ["H", "2i", 0.4699, 0.5019, 0.6279], ["N", "2i", 0.0294, 0.6821, 0.7434], ["N", "2i", 0.1099, 0.2373, 0.5849], ["N", "2i", 0.1441, 0.7408, 0.7678], ["N", "2i", 0.1549, 0.2963, 0.8054], ["S", "2i", 0.326, 0.2682, 0.9847]], "relaxed_in": "r²SCAN+rVV10", "before_relaxation": {"source": "a measured one from the Crystallography Open Database", "space_group": "P-1", "cell": {"a": 8.512, "b": 9.054, "c": 11.467, "alpha": 76.51, "beta": 69.34, "gamma": 70.99}, "sites": [["C", "2i", 0.0039, 0.2909, 0.3618], ["C", "2i", 0.0345, 0.8017, 0.4137], ["C", "2i", 0.0904, 0.7846, 0.5205], ["C", "2i", 0.1214, 0.8747, 0.2953], ["C", "2i", 0.1389, 0.3562, 0.3608], ["C", "2i", 0.1531, 0.7129, 0.8818], ["C", "2i", 0.1883, 0.3301, 0.4704], ["C", "2i", 0.2263, 0.4479, 0.2539], ["C", "2i", 0.2283, 0.2884, 0.8715], ["C", "2i", 0.2377, 0.839, 0.5021], ["C", "2i", 0.2617, 0.9247, 0.2825], ["C", "2i", 0.2646, 0.7707, 0.9251], ["C", "2i", 0.3215, 0.9053, 0.3857], ["C", "2i", 0.3253, 0.3846, 0.4714], ["C", "2i", 0.3571, 0.5019, 0.2562], ["C", "2i", 0.36, 0.8817, 0.8279], ["C", "2i", 0.4093, 0.4674, 0.365], ["H", "2i", 0.057, 0.341, 0.183], ["H", "2i", 0.073, 0.886, 0.227], ["H", "2i", 0.088, 0.636, 0.941], ["H", "2i", 0.133, 0.25, 0.647], ["H", "2i", 0.187, 0.849, 0.997], ["H", "2i", 0.19, 0.472, 0.183], ["H", "2i", 0.27, 0.975, 0.792], ["H", "2i", 0.287, 0.827, 0.571], ["H", "2i", 0.323, 0.963, 0.199], ["H", "2i", 0.354, 0.676, 0.954], ["H", "2i", 0.358, 0.359, 0.548], ["H", "2i", 0.412, 0.563, 0.186], ["H", "2i", 0.421, 0.935, 0.378], ["H", "2i", 0.425, 0.917, 0.872], ["H", "2i", 0.453, 0.82, 0.749], ["H", "2i", 0.498, 0.5, 0.635], ["N", "2i", 0.0233, 0.6943, 0.7491], ["N", "2i", 0.1023, 0.2508, 0.5785], ["N", "2i", 0.1399, 0.7548, 0.7702], ["N", "2i", 0.1631, 0.2959, 0.7963], ["S", "2i", 0.3189, 0.2768, 0.9795]]}}, "values": {"formation_energy_eV_per_atom": -0.001, "energy_above_hull_meV_per_atom": 202, "cohesive_energy_eV_per_atom": 5.02, "band_gap_eV": 1.9, "gap_is_direct": false, "least_direct_gap_eV": 1.95, "density_g_per_cm3": 1.4, "volume_Å3_per_atom": 9.6, "magnetic_order": "none", "covalent_groups_of_non_metals_per_formula_unit": {"C16H16N3": 1, "CNS": 1}, "dimensions_of_bonding": 0, "is_polar": false, "nearest_neighbours_Å": {"H–N": 1.02, "C–H": 1.08, "C–N": 1.18, "C–C": 1.37, "C–S": 1.63}, "neighbours": {"C1, C2 and C7": "1 N at 1.33 to 1.36 Å and 2 C at 1.41 to 1.44 Å", "C3 and C5": "3 C at 1.41 to 1.44 Å", "C4, C8, C10, C11, C13, C14, C15 and C17": "1 H at 1.08 Å and 2 C at 1.37 to 1.42 Å (C–C–C 120 to 121°)", "C6": "1 H at 1.09 Å, 1 N at 1.28 Å and 1 C at 1.48 Å (N–C–C 122°)", "C9": "1 N at 1.18 Å and 1 S at 1.63 Å (N–C–S 179°)", "C12": "2 H at 1.10 Å (104° apart) and 2 C at 1.48 and 1.52 Å (C–C–C 115°)", "C16": "3 H at 1.09 Å and 1 C at 1.52 Å", "H1": "1 N at 1.02 Å, facing 1 S at 2.55 Å (N–H···S 138°)", "H2, H3, H5, H6, H7, H8, H9, H10, H11, H12, H13, H14, H15 and H16": "1 C at 1.08 to 1.10 Å", "H4": "1 N at 1.04 Å, facing 1 N at 1.80 Å (N–H···N 164°)", "N1": "1 H at 1.02 Å, 1 C at 1.33 Å and 1 N at 1.37 Å (C–N–N 126°)", "N2": "1 H at 1.04 Å and 2 C at 1.36 Å (C–N–C 123°)", "N3": "1 C at 1.28 Å and 1 N at 1.37 Å (C–N–N 114°)", "N4": "1 C at 1.18 Å", "S": "1 C at 1.63 Å"}, "lowest_mixture_of_other_formulas": [{"formula": "C", "share_of_atoms": 0.434}, {"formula": "(NH4)2S", "space_group": "Fm-3m", "share_of_atoms": 0.289, "formation_energy_eV_per_atom": -0.377, "structure_is_from": "OQMD"}, {"formula": "NH3", "space_group": "P2_13", "share_of_atoms": 0.21, "formation_energy_eV_per_atom": -0.365, "structure_is_from": "the Materials Project"}, {"formula": "CH4", "space_group": "I-43m", "share_of_atoms": 0.066, "formation_energy_eV_per_atom": -0.258, "structure_is_from": "the Materials Project"}], "energy_above_that_mixture_meV_per_atom": 202}, "measured": ["Measured at 173 K: a = 8.512 Å, b = 9.054 Å, c = 11.467 Å, α = 76.51°, β = 69.34° and γ = 70.99° (Linden et al., Acta Crystallographica C, 1997; COD 2006175). The relaxed volume is 5.8% smaller. In the measured cell, the relaxed fractional coordinates put every atom but H within 0.16 Å of its measured place, and every H within 0.44 Å. A measured place of H is often rough, above all where it was found with X-rays, which hardly see H and put it too near the atom that it is bonded to."], "notes_on_the_results": {"notes": ["DFT reaches this structure both by itself and after a learned potential has taken the relaxation's first steps. No distortion of lower symmetry was looked for, except any that an order of spins or orbitals brings, so the crystal may be unstable against one.", "Its volume ends 6% smaller than in the measured structure from which it began. The calculation leaves out thermal and zero-point expansion.", "The strongest bonds, judged by their lengths, form separate C₁₆H₁₆N₃ and SCN groups, and the shortest contact between those is H–N at 1.80 Å. Between atoms other than H it is N–N at 2.82 Å.", "No moments survive from a start with parallel spins.", "The band gap is indirect, from the zone-boundary point k = (0.5, 0, 0) to the zone-boundary point k = (0.5, 0.5, 0). The least direct gap lies at the zone-boundary point k = (0.5, 0.5, 0). Here k is in the reciprocal axes of the conventional cell.", "In our tests on crystals of molecules, so narrow a gap in r²SCAN+rVV10 was typically 25 to 40% narrower than HSE06's, which may itself be too narrow."]}, "run_times": {"relaxation_and_ground_state": ["The learned potential PET-MAD, first guess at the structure, which DFT may not use (76 atoms): 66 s on 4 vCPUs (AMD EPYC).", "r²SCAN+rVV10 single point, 2 runs (76 atoms, 12 k-points, spin-polarised): 14 to 38 s each on 16 vCPUs.", "r²SCAN+rVV10 relaxation, 4 runs (76 atoms): from 34 s (18 k-points, 2 steps) to 56 s (12 k-points, 17 steps) on 16 vCPUs (Intel Xeon), summing to 3.1 min.", "r²SCAN+rVV10 single point with band energies, 3 runs (76 atoms, 18 k-points): from 15 s (bands at 45 k-points) to 57 s (bands at 70 k-points) on 16 vCPUs, summing to 1.7 min.", "Together these used 95 vCPU-minutes."]}}